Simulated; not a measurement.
{"formula": "Sc2Ga3Sn3", "space_group": "Pmmm", "property": "optical response and colour of a metal", "method": {"name": "r²SCAN", "program": "dft", "known_error": "In our tests on 21 metals, its reflectance near 633 nm missed the measured one by 4 percentage points in the median, but by 19 to 28 in copper, TiN and AuAl₂, and in an earlier test by 38 in VN."}, "notes": ["The spectrum is that of independent particles, without local fields or spin–orbit coupling. The free electrons' damping isn't calculated, but taken as 0.1 eV. The transitions between bands are smeared by 0.1 eV, and their lifetimes, which would smooth peaks and dips, are left out.", "A reflectance is a flat surface's at normal incidence, and the colour is that of its mirror reflection in daylight. They and ε are means over polarisations. The film is free-standing and has that mean ε, and the sunlight is AM1.5G. The sphere is far smaller than the wavelength, and a value for a range is a mean over photon energy.", "The lowest plasmon is taken as the first energy at which ε₁ rises through zero with an ε₂ under 2, or under 5 if that zero is sharp. The strongest peak of energy loss can lie far higher. Over 8 eV ε₁ often grazes zero, so the plasmon can be many eV wide, and another zero could have counted. Its energy hasn't been tested against measurement.", "The remaining notes are on the crystal's structure and ground state.", "r²SCAN puts grey tin, the reference for Sn, about 0.1 eV per atom too far below white tin, the metal (against the real difference in Mehl et al., arXiv:2010.07168). So a metal's formation energy can be about 0.1 eV too high for each Sn atom, as our fit to measured intermetallics also finds, with a wide scatter. That changes its energy above the hull only where elemental Sn is a competing phase."], "structure": {"cell": {"a": 4.241, "b": 4.31, "c": 9.095}, "sites": [["Sc", "2q", 0, 0, 0.2381], ["Ga", "1b", 0.5, 0, 0], ["Ga", "2t", 0.5, 0.5, 0.2332], ["Sn", "1d", 0.5, 0, 0.5], ["Sn", "1e", 0, 0.5, 0], ["Sn", "1g", 0, 0.5, 0.5]], "relaxed_in": "r²SCAN", "starting_structure": "a calculated one from the Alexandria database"}, "values": {"unscreened_plasma_energy_of_free_electrons_eV": 6.05, "least_unscreened_plasma_energy_over_polarisations_eV": 5.08, "polarisation_of_plasmon_and_onset": "along a", "lowest_plasmon_eV": 14.14, "interband_onset_eV": null, "reflectance_percent": {"450 nm": 64, "550 nm": 69, "633 nm": 73, "650 nm": 72}, "permittivity_at_633_nm": {"ε1": -19, "ε2": 30}, "interband_ε2": {"0.5 eV": 78, "0.75 eV": 67, "1 eV": 56, "1.25 eV": 44, "1.5 eV": 39, "2 eV": 28, "3 eV": 16, "5 eV": 7.6}, "plasmonic_quality_−ε1/ε2_at_633_nm": 0.62, "colour_CIELAB": {"L*": 87, "a*": 1, "b*": 4, "C*": 4}, "sunlight_absorbed_by_an_opaque_piece_percent": 27, "daylight_through_a_10_nm_film_percent": 16, "width_of_hyperbolic_range_eV": 0.0, "absorption_of_a_small_sphere_in_water_um2_per_um3": {"400 to 700 nm": 11, "700 to 1350 nm": 2.9}, "mean_interband_ε2_from_800_to_2500_nm": 55}, "ground_state": {"method": "r²SCAN", "program": "dft", "energy_above_hull_meV_per_atom": 109, "magnetic_order": "none"}, "notes_on_the_results": {"notes": ["The free electrons' plasma energy is 6.05 eV (6.5 along a, 6.4 along b and 5.1 along c). The plasmon is given for light polarised along a, where the crystal conducts best. With the transitions between bands, the lowest plasmon lies at 14.14 eV, where that polarisation's ε₁ rises through zero and ε₂, with the free electrons' part, is 0.11.", "For light polarised along a, the ε₂ of the transitions between bands is already over 1 at 0.3 eV, the lowest energy that is looked at, so no onset is given. A clear window, in which it stays under 1 just above the plasmon, is looked for only where the plasmon lies under 5 eV.", "At 633 nm, depending on the polarisation, it reflects 71% along a, 72% along b and 74% along c, a contrast of 4 points by the unrounded values.", "The absorption of a small sphere of it in water has no strong, clear peak between 0.5 and 5 eV, but rises to 51 μm² per μm³ by 5 eV. The sphere's plasmon needs ε₁ near −3.5 and a small ε₂."]}, "run_times": {"this_property": ["r²SCAN single point with independent-particle optics (8 atoms, 360 k-points, 180-point k-mesh for the optics, 110 bands, k·p interpolation between the k-points): 1.7 min on 4 vCPUs (Intel Xeon)."]}}